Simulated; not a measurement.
{"material": "amorphous SiO₂/largely crystalline HfO₂ with an oxide layer of 75% Pb and 25% Sc", "family": "dipole layers between amorphous silica and largely crystalline hafnia", "design": {"dopant": "Sc", "codopant": "Pb", "share": 75}, "added_cations_1e14_per_cm2": {"Pb": 5.44, "Sc": 1.81}, "method": "Learned potentials made this structure. NEP89 quenched the two films, and PET-MAD relaxed them, and then, with every mass set to 25 u, melted the middle of the stack at 5000 K, held it at 3200 K for 4.5 ps, cooled it to 1400 K in 9 ps and then to 100 K, and relaxed it. r²SCAN at 500 eV (PAW, Γ point, dipole correction) then relaxed it for up to 12 steps, towards 0.12 eV/Å. Atoms tagged 0 stayed where the potentials put them, and those tagged 2 moved as one body. The undoped stacks' and crystalline oxides' values were calculated beforehand in the DFT code, with the same PAW files. A threshold shift is the vacuum step of a blank, which is the same stack with a layer of HfO₂, less this stack's.", "check_against_measurements": "This method missed its check: for six elements, differences between mean shifts were 0.32 V off, where 0.25 was allowed and predicting no change gives 0.44. That supports a large change's direction, and not its size. The other quantities are unchecked. No measured shift was compared for Pb. Measured with Sc alone, in other stacks: −0.05 V for a whole film of its oxide, with fixed charge taken out (Adachi et al., ECS Transactions 11(4), 157, 2007).", "limits": "There is no silicon channel, gate metal or fixed charge, and the layer was put at the interface by hand. The potentials have no explicit long-range electrostatics. PET-MAD's energies favour large dipoles more than r²SCAN's do, so it probably exaggerates differences between layers. The slab's free faces can set its gap. The melt's height is fixed by an assumed volume for each oxide, which the added thickness mostly repeats.", "note": "This is one small glass. Its step scatters from glass to glass by 0.6 to 1.2 V, depending on the layer, so only the mean of many is a prediction. A state's shares are as the DFT code divides it among the atoms, and another division would give other shares.", "zero_of_the_shifts": "The blank only adds HfO₂ to HfO₂, which should shift nothing, yet its vacuum step lies 0.26 ± 0.05 V from that of the stack with no layer, for an unknown cause. So the zero of these shifts is unsure by about that much, and those from the blank were mostly more negative than the measured ones.", "threshold_shift_of_all_cells_V": {"mean": -0.781, "standard_error": 0.069, "cells": 127, "mean_from_the_stack_with_no_layer": -0.507}, "r2SCAN": {"vacuum_step_hafnia_less_silica_eV": -1.366, "slab_gap_eV": 2.931, "highest_filled_state_shares": {"O": 0.78, "Si": 0.02, "Hf": 0.01, "Sc": 0.01, "Pb": 0.18}, "lowest_empty_state_shares": {"O": 0.34, "Si": 0.01, "Hf": 0.06, "Sc": 0.01, "Pb": 0.59}, "threshold_shift_V": 0.598, "largest_force_left_eV_per_angstrom": 0.208, "dopants": {"Pb": {"effective_coordination_number": 3.64, "oxygen_bond_angstrom": 2.382, "share_of_its_oxygens_on_Si": 0.32, "share_of_its_oxygens_on_Hf": 0.68}, "Sc": {"effective_coordination_number": 4.72, "oxygen_bond_angstrom": 2.038, "share_of_its_oxygens_on_Si": 0.44, "share_of_its_oxygens_on_Hf": 0.44}}, "Si_O_Si_bridges": 41, "oxygens_on_one_Si": 13, "O_O_bonds": 0}, "structure_from_the_learned_potentials": {"cell_angstrom": [10.5, 10.5, 30.0], "elements": "O Si Si O O Si Si O O Si O O O O O O Si Si O O O O O Si O O O O O Si O O Si Si Si O O O O O Si O Si O O Si O Si O O O O O O Si Si Si O Si O Si O O O O O Si Si Si O O O O O Hf O O O O O Hf O Hf O Hf O O O O Hf O O O O O Hf O Hf Hf O Hf O O Hf Hf O O O O Hf O O Hf O O Hf Hf O Hf Hf O Hf Hf O O O Hf O O O O Hf O Hf O O Hf Hf O O O O O O Sc O O O Pb Pb O Pb O Pb Sc O Pb O Pb O O", "tags": "10001001011011011111001100001111101001110010110010011001110010110010011122221221212122121122222112222121121211221221121211111121211221122211111111111111111111111", "positions_angstrom": [[0.819, 2.465, 11.158], [0.858, 0.258, 6.824], [0.683, 7.931, 6.476], [0.767, 7.976, 8.106], [4.976, 3.238, 11.885], [5.648, 7.048, 6.731], [1.409, 3.101, 6.889], [4.758, 6.021, 12.936], [6.904, 7.275, 5.678], [1.592, 2.634, 16.407], [8.851, 7.41, 11.552], [8.52, 2.298, 8.352], [1.744, 5.177, 12.932], [4.57, 9.449, 11.202], [2.857, 6.079, 8.196], [2.25, 9.014, 10.09], [1.638, 9.051, 13.524], [4.716, 2.938, 10.331], [0.847, 6.965, 11.061], [3.689, 6.888, 10.525], [10.346, 3.455, 6.631], [1.143, 9.414, 5.942], [10.014, 3.257, 18.892], [10.261, 8.136, 11.473], [4.306, 6.373, 6.075], [8.108, 4.556, 7.13], [7.948, 8.412, 7.763], [8.141, 2.042, 5.878], [7.002, 0.007, 12.095], [7.37, 2.44, 9.546], [9.852, 4.959, 11.499], [1.808, 8.524, 15.03], [6.285, 6.497, 12.872], [8.178, 8.204, 6.142], [6.197, 9.316, 11.346], [1.36, 10.481, 8.347], [1.685, 6.778, 5.948], [3.276, 2.185, 10.232], [6.652, 9.316, 9.784], [2.757, 8.303, 12.608], [8.206, 0.493, 6.432], [6.148, 6.028, 7.879], [7.983, 1.355, 12.389], [6.993, 0.261, 7.527], [0.194, 6.593, 18.877], [3.328, 8.398, 11.102], [1.627, 2.932, 8.476], [8.802, 3.104, 6.955], [10.191, 9.222, 10.255], [5.395, 8.51, 7.46], [6.852, 3.969, 9.381], [8.112, 2.048, 10.895], [4.365, 4.4, 9.599], [9.749, 0.4, 6.946], [2.838, 5.842, 6.602], [1.854, 2.908, 10.066], [8.54, 5.89, 11.084], [7.196, 5.49, 11.868], [6.639, 9.308, 8.195], [1.596, 1.596, 6.256], [0.919, 5.436, 11.616], [2.412, 4.269, 6.316], [6.385, 7.974, 12.192], [5.797, 1.889, 9.648], [9.667, 7.594, 5.953], [8.064, 9.692, 5.437], [3.302, 5.598, 9.658], [0.899, 9.18, 9.197], [7.376, 5.182, 8.447], [8.39, 5.948, 9.454], [7.116, 2.21, 13.44], [1.948, 4.713, 10.359], [4.574, 6.528, 22.752], [4.244, 8.277, 24.562], [3.095, 10.028, 24.136], [7.053, 4.778, 24.516], [5.384, 6.512, 18.974], [9.497, 8.281, 24.56], [7.095, 10.031, 22.557], [5.009, 3.629, 14.757], [0.432, 1.278, 23.03], [6.353, 4.405, 17.164], [5.688, 4.777, 23.038], [0.023, 8.216, 20.935], [3.098, 3.027, 24.134], [1.8, 4.783, 24.512], [8.055, 6.111, 18.639], [7.101, 6.522, 22.555], [10.271, 1.315, 20.896], [0.924, 1.857, 13.173], [4.571, 3.028, 22.743], [4.57, 10.03, 22.752], [9.822, 6.531, 22.747], [1.799, 1.278, 24.502], [9.496, 4.783, 24.563], [4.013, 9.93, 20.502], [5.279, 8.344, 21.009], [8.351, 6.528, 24.14], [5.686, 1.28, 23.041], [9.494, 1.274, 24.558], [8.35, 3.029, 24.145], [0.634, 2.536, 15.102], [1.846, 3.032, 22.55], [3.862, 2.926, 20.594], [6.57, 4.789, 19.095], [7.102, 3.028, 22.558], [5.113, 10.036, 18.83], [9.822, 3.032, 22.754], [5.35, 1.3, 20.889], [1.269, 1.192, 19.429], [9.816, 10.028, 22.742], [7.055, 8.278, 24.508], [1.121, 4.717, 18.955], [1.846, 10.025, 22.549], [1.85, 6.527, 22.55], [9.051, 3.241, 20.655], [9.188, 6.537, 20.33], [4.24, 1.282, 24.562], [9.182, 9.865, 20.526], [3.098, 6.527, 24.138], [4.85, 2.957, 18.882], [6.265, 1.248, 18.957], [4.191, 6.605, 20.545], [7.47, 2.889, 19.405], [2.73, 5.565, 19.704], [2.847, 8.218, 20.458], [0.437, 4.782, 23.035], [5.137, 4.708, 20.911], [1.803, 8.28, 24.507], [1.538, 4.172, 17.022], [2.466, 7.834, 17.54], [8.349, 10.027, 24.138], [7.052, 1.282, 24.517], [1.371, 8.297, 19.128], [8.077, 8.245, 20.157], [4.242, 4.774, 24.557], [0.436, 8.282, 23.032], [5.684, 8.279, 23.038], [0.053, 4.756, 20.869], [8.035, 0.344, 19.201], [6.953, 6.387, 14.335], [2.131, 3.037, 19.528], [0.054, 9.906, 19.062], [2.861, 1.132, 20.815], [4.936, 3.029, 16.713], [2.755, 2.642, 13.289], [6.079, 1.456, 16.986], [9.486, 1.16, 12.924], [7.325, 4.306, 14.896], [3.571, 10.066, 16.866], [8.013, 4.923, 20.78], [4.901, 1.535, 13.552], [0.164, 8.712, 12.905], [9.067, 2.075, 17.187], [3.752, 4.354, 13.208], [3.117, 2.072, 16.39], [6.898, 8.019, 18.196], [1.808, 0.141, 13.474], [2.598, 6.645, 15.728], [2.527, 10.183, 18.846], [0.848, 1.558, 17.446]]}, "structure_after_r2SCAN": {"cell_angstrom": [10.5, 10.5, 30.0], "elements": "O Si Si O O Si Si O O Si O O O O O O Si Si O O O O O Si O O O O O Si O O Si Si Si O O O O O Si O Si O O Si O Si O O O O O O Si Si Si O Si O Si O O O O O Si Si Si O O O O O Hf O O O O O Hf O Hf O Hf O O O O Hf O O O O O Hf O Hf Hf O Hf O O Hf Hf O O O O Hf O O Hf O O Hf Hf O Hf Hf O Hf Hf O O O Hf O O O O Hf O Hf O O Hf Hf O O O O O O Sc O O O Pb Pb O Pb O Pb Sc O Pb O Pb O O", "tags": "10001001011011011111001100001111101001110010110010011001110010110010011122221221212122121122222112222121121211221221121211111121211221122211111111111111111111111", "positions_angstrom": [[0.709, 2.376, 11.055], [0.858, 0.258, 6.824], [0.683, 7.931, 6.476], [0.767, 7.976, 8.106], [4.957, 3.123, 11.821], [5.648, 7.048, 6.731], [1.409, 3.101, 6.889], [4.708, 5.831, 12.799], [6.904, 7.275, 5.678], [0.823, 2.563, 16.255], [8.824, 7.355, 11.553], [8.52, 2.298, 8.352], [1.656, 5.169, 12.938], [4.547, 9.369, 11.174], [2.857, 6.079, 8.196], [2.23, 8.998, 10.103], [1.599, 8.94, 13.554], [4.675, 2.873, 10.264], [0.816, 6.915, 11.016], [3.647, 6.84, 10.52], [10.346, 3.455, 6.631], [1.143, 9.414, 5.942], [9.234, 2.846, 18.792], [10.234, 8.083, 11.449], [4.306, 6.373, 6.075], [8.108, 4.556, 7.13], [7.948, 8.412, 7.763], [8.141, 2.042, 5.878], [6.916, -0.102, 12.102], [7.333, 2.427, 9.515], [9.824, 4.902, 11.443], [1.77, 8.325, 15.032], [6.223, 6.325, 12.788], [8.178, 8.204, 6.142], [6.161, 9.196, 11.336], [1.36, 10.481, 8.347], [1.685, 6.778, 5.948], [3.236, 2.114, 10.199], [6.648, 9.249, 9.784], [2.735, 8.272, 12.608], [8.206, 0.493, 6.432], [6.148, 6.028, 7.879], [7.892, 1.241, 12.366], [6.993, 0.261, 7.527], [-0.736, 6.301, 18.874], [3.294, 8.342, 11.098], [1.627, 2.932, 8.476], [8.802, 3.104, 6.955], [10.186, 9.198, 10.258], [5.395, 8.51, 7.46], [6.852, 3.969, 9.381], [7.977, 1.982, 10.894], [4.324, 4.347, 9.566], [9.749, 0.4, 6.946], [2.838, 5.842, 6.602], [1.818, 2.848, 10.056], [8.525, 5.845, 11.046], [7.169, 5.402, 11.769], [6.639, 9.308, 8.195], [1.596, 1.596, 6.256], [0.876, 5.392, 11.59], [2.412, 4.269, 6.316], [6.324, 7.841, 12.175], [5.756, 1.878, 9.518], [9.667, 7.594, 5.953], [8.064, 9.692, 5.437], [3.276, 5.551, 9.65], [0.899, 9.18, 9.197], [7.376, 5.182, 8.447], [8.406, 5.954, 9.421], [7.064, 2.063, 13.483], [1.943, 4.655, 10.385], [3.592, 6.314, 22.611], [3.262, 8.063, 24.422], [2.113, 9.813, 23.996], [6.071, 4.564, 24.375], [4.361, 6.258, 18.834], [8.515, 8.066, 24.419], [6.114, 9.817, 22.416], [4.714, 3.446, 14.639], [-0.55, 1.064, 22.889], [5.548, 4.325, 17.081], [4.706, 4.563, 22.897], [-0.908, 8.051, 20.787], [2.116, 2.813, 23.993], [0.819, 4.569, 24.372], [7.096, 5.972, 18.594], [6.119, 6.308, 22.414], [9.349, 1.078, 20.769], [0.792, 1.705, 13.049], [3.59, 2.814, 22.603], [3.588, 9.816, 22.611], [8.841, 6.317, 22.606], [0.817, 1.064, 24.362], [8.514, 4.569, 24.422], [2.987, 9.728, 20.334], [4.283, 8.135, 20.857], [7.37, 6.314, 23.999], [4.704, 1.066, 22.9], [8.512, 1.059, 24.417], [7.368, 2.815, 24.004], [0.226, 2.578, 14.76], [0.864, 2.818, 22.409], [2.87, 2.834, 20.396], [5.662, 4.579, 19.039], [6.12, 2.814, 22.418], [4.123, 9.912, 18.706], [8.84, 2.818, 22.614], [4.365, 1.125, 20.764], [0.314, 0.998, 19.198], [8.834, 9.814, 22.601], [6.073, 8.063, 24.368], [0.217, 4.452, 18.88], [0.864, 9.811, 22.409], [0.868, 6.313, 22.409], [8.163, 2.977, 20.515], [8.234, 6.32, 20.25], [3.259, 1.068, 24.422], [8.246, 9.66, 20.404], [2.116, 6.313, 23.997], [4.018, 2.846, 18.759], [5.296, 1.09, 18.892], [3.224, 6.372, 20.435], [6.634, 2.684, 19.201], [1.873, 4.942, 19.928], [1.869, 7.928, 20.234], [-0.545, 4.568, 22.895], [4.299, 4.512, 20.808], [0.821, 8.066, 24.366], [0.603, 4.06, 16.916], [1.347, 7.269, 17.492], [7.368, 9.813, 23.998], [6.07, 1.068, 24.377], [0.356, 8.091, 18.946], [7.121, 8.047, 20.122], [3.261, 4.559, 24.416], [-0.546, 8.067, 22.891], [4.702, 8.065, 22.897], [-0.874, 4.469, 20.743], [7.047, 0.149, 19.136], [6.852, 6.163, 14.266], [1.303, 2.734, 19.133], [-0.986, 9.726, 18.83], [1.87, 0.955, 20.614], [4.238, 2.927, 16.554], [2.615, 2.51, 13.057], [5.276, 1.288, 16.898], [9.407, 0.93, 12.778], [6.95, 4.137, 15.056], [2.656, 10.147, 16.612], [7.117, 4.665, 20.677], [4.789, 1.404, 13.39], [0.147, 8.611, 12.897], [8.097, 1.548, 17.161], [3.603, 4.237, 13.091], [2.386, 2.101, 16.305], [5.875, 7.86, 18.183], [1.707, 0.039, 13.667], [2.058, 6.271, 15.758], [1.522, 9.913, 18.663], [0.078, 1.344, 17.117]]}, "run_times": ["melt and quench of 2 cells with the learned potential PET-MAD, 64 runs (161 atoms): 2,574 to 8,389 s each on 4 vCPUs (AMD EPYC, Intel Xeon).", "r²SCAN relaxation, 128 runs (161 atoms): 114 to 1,259 s each on 16 vCPUs (AMD EPYC, Intel Xeon).", "HSE06 single point, 4 runs (161 atoms): 429 to 962 s each on 16 vCPUs (AMD EPYC, Intel Xeon)."]}